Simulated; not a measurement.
{"formula": "La2PdPtAl2", "space_group": "Pmc2_1", "property": "relaxed structure and formation energy", "method": {"name": "r²SCAN", "program": "dft", "known_error": "On alloys and other crystals with few anions or none in our tests, it missed measured formation enthalpies by 0.05 eV per atom and volumes by 1.5% on average. Its competing phases and elements may have used any of our builds. Put on one zero, their energies agreed within 0.13 meV per atom in nine of ten, but about one magnetic run in fifty ended in another state."}, "notes": ["A learned potential took the relaxation's first steps, and DFT finished it. No distortion of lower symmetry was looked for, except any that an order of spins or orbitals brings, so the crystal may be unstable against one.", "The values with spin–orbit coupling rest on a further run, with no atom moved. All the others leave it out.", "The hull is built from a list of measured and predicted phases of these elements, in the same method. Most of those were relaxed by a learned potential and then loosely by DFT, which in a few left the potential's cell as it was.", "In our tests the cohesive energies of 22 transition metals missed by 0.4 eV per atom on average, and a compound carries its elements' errors in proportion.", "The states at the Fermi level are averaged over about 0.1 eV.", "A label such as La1 counts that element's sites, in the structure's order.", "The formation energy is relative to double hcp La, fcc Pd (ferromagnetic in r²SCAN, unlike the real metal; the moments lower that metal by about 10 meV per Pd atom), fcc Pt and fcc Al.", "Our list of phases has no other structure of this formula, so none was compared."], "structure": {"cell": {"a": 4.591, "b": 7.827, "c": 7.305}, "sites": [["La", "2a", 0, 0.0799, 0], ["La", "2b", 0.5, 0.4269, 0.0838], ["Pd", "2a", 0, 0.3686, 0.7532], ["Pt", "2b", 0.5, 0.1315, 0.3285], ["Al", "2a", 0, 0.3106, 0.4028], ["Al", "2b", 0.5, 0.1794, 0.6784]], "relaxed_in": "r²SCAN", "before_relaxation": {"source": "a guess, made by putting other elements into another crystal's structure, and relaxing or resizing it with learned potentials", "space_group": "Pmc2_1", "cell": {"a": 4.48, "b": 7.926, "c": 7.38}, "sites": [["La", "2a", 0, 0.0734, 0], ["La", "2b", 0.5, 0.4318, 0.0664], ["Pd", "2a", 0, 0.3602, 0.7479], ["Pt", "2b", 0.5, 0.1406, 0.318], ["Al", "2a", 0, 0.311, 0.3941], ["Al", "2b", 0.5, 0.1798, 0.6701]]}}, "values": {"formation_energy_eV_per_atom": -0.981, "energy_above_hull_meV_per_atom": 0, "cohesive_energy_eV_per_atom": 5.12, "band_gap_eV": 0.0, "states_at_fermi_level_per_eV_per_atom": 0.38, "unenhanced_sommerfeld_coefficient_mJ_per_K2_per_mol_of_atoms": 0.91, "density_g_per_cm3": 8.01, "volume_Å3_per_atom": 21.88, "magnetic_order": "none", "formation_energy_with_spin_orbit_eV_per_atom": -0.976, "band_gap_with_spin_orbit_eV": 0.0, "states_at_fermi_level_with_spin_orbit_per_eV_per_atom": 0.39, "dimensions_of_bonding": 3, "is_polar": true, "nearest_neighbours_Å": {"Pt–Al": 2.58, "Pd–Al": 2.6, "La–Pd": 2.89, "La–Pt": 2.92}, "neighbours": {"La1": "1 Pd at 2.89 Å, 4 Pt (2 at 3.09 and 2 at 3.35 Å), 6 Al at 3.14 to 3.45 Å and 4 La (2 at 3.61 and 2 at 3.86 Å)", "La2": "1 Pt at 2.92 Å, 4 Pd (2 at 3.06 and 2 at 3.36 Å), 6 Al at 3.16 to 3.54 Å and 4 La (2 at 3.61 and 2 at 3.83 Å)", "Pd": "4 Al (1 at 2.60, 1 at 2.74 and 2 at 2.79 Å) and 5 La (1 at 2.89, 2 at 3.06 and 2 at 3.36 Å)", "Pt": "4 Al (1 at 2.58, 1 at 2.67 and 2 at 2.74 Å) and 5 La (1 at 2.92, 2 at 3.09 and 2 at 3.35 Å)", "Al1": "2 Pd at 2.60 and 2.74 Å, 2 Pt at 2.74 Å, 6 La at 3.14 to 3.45 Å and 2 Al at 3.22 Å [distorted cuboctahedron]", "Al2": "2 Pt at 2.58 and 2.67 Å, 2 Pd at 2.79 Å, 6 La at 3.16 to 3.54 Å and 2 Al at 3.22 Å [distorted cuboctahedron]"}, "lowest_mixture_of_other_formulas": [{"formula": "LaPdAl", "space_group": "Pnma", "share_of_atoms": 0.5, "formation_energy_eV_per_atom": -0.838, "structure_is_by_analogy": true}, {"formula": "LaPtAl", "space_group": "Pnma", "share_of_atoms": 0.5, "formation_energy_eV_per_atom": -1.125, "structure_is_from": "the Materials Project"}], "energy_above_that_mixture_meV_per_atom": 0}, "notes_on_the_results": {"notes": ["The relaxed crystal is itself among the listed phases, one built by analogy with a form of Ce₂PdPtAl₂.", "No lower state came from starting with parallel spins."]}, "run_times": {"relaxation_and_ground_state": ["The learned potential PET-MAD, first guess at the structure, which DFT may not use (12 atoms): 13 s on 4 vCPUs (AMD EPYC).", "r²SCAN single point, 5 runs (12 atoms): from 15 s (128 k-points, light settings) to 39 s (320 k-points) on 4 vCPUs (AMD EPYC), summing to 2.5 min.", "r²SCAN relaxation (12 atoms, 160 k-points, 8 steps): 26 s on 16 vCPUs (AMD EPYC).", "r²SCAN single point with band energies (12 atoms, 168 k-points, bands at 170 k-points): 14 s on 16 vCPUs (AMD EPYC).", "r²SCAN single point with density of states (12 atoms, 64 k-points, 512-point k-mesh for the density of states): 8 s on 16 vCPUs (AMD EPYC).", "r²SCAN+SOC single point with density of states (12 atoms, 64 k-points, 512-point k-mesh for the density of states): 55 s on 16 vCPUs (AMD EPYC).", "Together these used 38 vCPU-minutes."]}}